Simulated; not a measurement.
{"formula": "Lu3B5O12", "space_group": "Pmna", "property": "point defect", "of": {"defect": "Si on B's site", "site": ["B", "4h", 0, 0.4628, 0.1492]}, "method": {"name": "HSE06 supercell at one k-point, with the atoms held where r²SCAN left them after a search in PBEsol, and corrected for its size", "program": "VASP 6.6.1, with our DFT code for the band gap and the permittivities, and pydefect 0.10.1 for the correction"}, "notes": ["Only the nearest neighbours are listed, so longer bonds may be left out.", "The remaining notes are on the crystal's structure and ground state.", "The measured crystal that matches it was made under high pressure, and may be only metastable at normal pressure.", "The gap in r²SCAN is typically 20 to 30% too narrow, by our tests."], "caution": "Some of these results are doubtful; see the notes after them.", "structure": {"cell": {"a": 12.728, "b": 4.573, "c": 12.424}, "sites": [["Lu", "4e", 0.1322, 0, 0], ["Lu", "8i", 0.1354, 0.0028, 0.3064], ["B", "4f", 0.3384, 0.5, 0], ["B", "4h", 0, 0.4575, 0.3736], ["B", "4h", 0, 0.4628, 0.1492], ["B", "8i", 0.2019, 0.4677, 0.8491], ["O", "4g", 0.25, 0.66, 0.25], ["O", "4h", 0, 0.2394, 0.6398], ["O", "4h", 0, 0.242, 0.0697], ["O", "4h", 0, 0.3043, 0.2613], ["O", "8i", 0.0949, 0.3396, 0.855], ["O", "8i", 0.0959, 0.335, 0.4257], ["O", "8i", 0.2041, 0.2215, 0.1517], ["O", "8i", 0.2331, 0.3087, 0.5644]], "relaxed_in": "r²SCAN", "starting_structure": "a measured one from the Crystallography Open Database"}, "values": {"host_band_gap_eV": 7.17, "stable_charges": null, "transition_levels": [{"charges": "+1/-1", "above_valence_band_eV": null, "below_conduction_band_eV": null}]}, "ground_state": {"method": "r²SCAN", "program": "our DFT code", "energy_above_hull_meV_per_atom": 0, "magnetic_order": "none"}, "notes_on_the_results": {"notes": ["Charges from +1 to −1 were calculated, in a supercell of 160 atoms whose images lie 9.1 Å apart. There, at one mean-value k-point, away from Γ, VASP relaxed 14 defect structures with PBEsol, and then, with r²SCAN, the best at each charge that the defect held. A relaxation stops, often at its first step in the second functional, once it is predicted to gain under 4 meV more in the first or 8 meV in the second, and that gain is counted. One that runs out of steps may have up to 50 meV left. The size correction (after Kumagai and Oba) uses a static permittivity of 9.6 to 10.1 by axis. Of three sites it is on the one that is lowest at a charge of +1, by 0.77 and 1.09 eV in PBEsol. Its other charges were started only there, and on another site its levels may differ. Of the four sites that B has, only three were calculated.", "VASP then ran HSE06 on four of the defect's structures and on the perfect cell, with the atoms held. Those are the states that were stable in r²SCAN or might become so, and the hybrid hasn't tested any other charge. The valence-band top is the perfect cell's highest level, moved by r²SCAN's step from its k-point to the true top, and the gap of 7.2 eV is HSE06's by our DFT code.", "The study in r²SCAN has these doubts. At a charge of −1, but for the move of the conduction-band bottom to HSE06's, electrons are bound hardly more deeply than in the perfect crystal, if at all, and may lie on the host. So that charge isn't counted. Whether a charge more negative than +1 is stable isn't known, since that turns on an energy that this method can't give. The hybrid ran only on its structures, so a level beside a charge of −1 isn't settled here either.", "As the Fermi level rises through the gap, the defect's charge seems to go from +1 to −1. (+1/−1) isn't settled, and came out 6.31 eV above the valence-band top and 0.86 eV below the conduction-band bottom. It takes more than one electron at once (negative U), and there the charge 0 lies 0.56 eV higher.", "Counting from the valence-band top, the study from r²SCAN's energies, in the same gap, has (+1/−1) at 6.31 eV. Not all of that study's levels are settled.", "At a charge of +1, it has 4 O at 1.58 to 1.65 Å, where B had 4 O at 1.41 to 1.57 Å. At a charge of −1, it has 4 O at 1.73 to 1.83 Å, where B had 4 O at 1.41 to 1.57 Å, and lies 0.4 Å off the site, and one O atom has moved 1.0 Å off its site.", "HSE06 often makes so wide a gap too narrow, by a few tenths of an eV or, in the widest, by over 2 eV, so levels may lie further from one edge or both than is given, and one just inside the true gap may be missed."], "on_the_method": {"known_error": "Twenty donors' levels were 0.13 eV from measured ones on average, but the eight deeper than 0.1 eV were 0.3 off and the worst 1.2."}}, "run_times": {"this_property": ["Our DFT code, r²SCAN single point (80 atoms, 12 k-points): 9 s on 16 vCPUs (AMD EPYC).", "Our DFT code, HSE06 single point with band energies (80 atoms, 8 k-points, bands at 2 k-points): 5.3 min on 32 vCPUs (Intel Xeon).", "Our DFT code, r²SCAN single point with band energies (80 atoms, 32 k-points, bands at 4 k-points): 22 s on 16 vCPUs (AMD EPYC).", "Our DFT code, r²SCAN DFPT Γ-point phonons, permittivity and Born charges with their ground state (80 atoms, 12 k-points, further k-points of its own for the field's response): 4.2 min on 16 vCPUs (AMD EPYC).", "pydefect, finite-size charge corrections, 25 runs: 2 to 12 s each on 4 vCPUs, summing to 1.8 min.", "Its runs, timed or not, include those on the perfect crystal, and the semilocal search for the defect's structures."]}}